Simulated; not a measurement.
{"formula": "Ba2Cu3ZnF14", "space_group": "C2/c", "property": "relaxed structure and formation energy", "method": {"name": "r²SCAN", "program": "dft", "known_error": "On oxides and halides in our tests, it missed measured formation enthalpies by 0.07 eV per atom and volumes by 1% on average. Its competing phases and elements may have used any of our builds. Put on one zero, their energies agreed within 0.13 meV per atom in nine of ten, but about one magnetic run in fifty ended in another state."}, "notes": ["DFT took every step of the relaxation. No distortion of lower symmetry was looked for, except any that an order of spins or orbitals brings, so the crystal may be unstable against one.", "The hull is built from a list of measured and predicted phases of these elements, in the same method. Most of those were relaxed by a learned potential and then loosely by DFT, which in a few left the potential's cell as it was.", "In our tests the cohesive energies of 22 transition metals missed by 0.4 eV per atom on average, and a compound carries its elements' errors in proportion.", "A label such as Cu1 counts that element's sites, in the structure's order.", "The formation energy is relative to bcc Ba, fcc Cu, hcp Zn and F₂ molecules.", "Our list of phases has no other structure of this formula, so none was compared.", "The relaxed crystal is itself among the listed phases, one from the Materials Project.", "Its gap is called direct or indirect in the zone of the magnetic cell, which is twice as large as the crystal's primitive cell and folds its bands.", "r²SCAN can choose the wrong magnetic order, or give one to a crystal that really has none."], "caution": "Some of these results are doubtful; see the notes after them.", "structure": {"cell": {"a": 13.663, "b": 5.187, "c": 14.285, "beta": 91.36}, "sites": [["Ba", "8f", 0.1904, 0.4431, 0.1195], ["Cu", "4a", 0, 0, 0], ["Cu", "8f", 0.1166, 0.491, 0.3734], ["Zn", "4e", 0, 0.9407, 0.25], ["F", "8f", 0.0085, 0.3989, 0.6631], ["F", "8f", 0.0538, 0.0564, 0.1225], ["F", "8f", 0.0755, 0.305, 0.4815], ["F", "8f", 0.1142, 0.1956, 0.292], ["F", "8f", 0.1236, 0.2113, 0.954], ["F", "8f", 0.1664, 0.2998, 0.7768], ["F", "8f", 0.2455, 0.4261, 0.4151]], "relaxed_in": "r²SCAN", "before_relaxation": {"source": "a calculated one from the Materials Project", "space_group": "C2/c", "cell": {"a": 13.831, "b": 5.286, "c": 14.563, "beta": 91.33}, "sites": [["Ba", "8f", 0.1912, 0.4278, 0.1231], ["Cu", "4a", 0, 0, 0], ["Cu", "8f", 0.1194, 0.4813, 0.3725], ["Zn", "4e", 0, 0.9233, 0.25], ["F", "8f", 0.0079, 0.4067, 0.6608], ["F", "8f", 0.051, 0.0566, 0.1229], ["F", "8f", 0.0798, 0.2886, 0.4816], ["F", "8f", 0.1159, 0.1908, 0.2896], ["F", "8f", 0.129, 0.2221, 0.9567], ["F", "8f", 0.1636, 0.2966, 0.7747], ["F", "8f", 0.2497, 0.4125, 0.4037]]}}, "values": {"formation_energy_eV_per_atom": -2.641, "energy_above_hull_meV_per_atom": 19, "cohesive_energy_eV_per_atom": 4.12, "band_gap_eV": 0.43, "gap_is_direct": true, "least_direct_gap_eV": 0.43, "density_g_per_cm3": 5.23, "volume_Å3_per_atom": 12.65, "magnetic_order": "antiferromagnetic", "kind_of_order_is_decided_in_this_method": true, "net_moment_μB_per_formula_unit": 0.0, "dimensions_of_bonding": 3, "is_polar": false, "nearest_neighbours_Å": {"Cu–F": 1.87, "Zn–F": 2.07, "Ba–F": 2.64}, "neighbours": {"Ba": "12 F at 2.64 to 3.21 Å [distorted BaF₁₂ anticuboctahedron; 1 more F at 3.69 Å]", "Cu1": "6 F (2 at 1.90, 2 at 1.91 and 2 at 2.13 Å) [CuF₆ octahedron, uneven bonds, angles 85 to 95°]", "Cu2": "6 F at 1.87 to 1.93 Å [CuF₆ octahedron, angles 86 to 95°]", "Zn": "8 F (6 at 2.07 to 2.16 and 2 at 2.61 Å)", "F1 and F2": "1 Cu at 1.87 to 1.90 Å, 1 Zn at 2.07 to 2.16 Å (Cu–F–Zn 110 to 129°) and 1 Ba at 2.70 to 2.74 Å", "F3": "2 Cu at 1.91 and 1.92 Å (134° apart) and 1 Ba at 2.81 Å", "F4": "1 Cu at 1.92 Å, 1 Zn at 2.12 Å (Cu–F–Zn 132°) and 2 Ba at 2.99 and 3.21 Å", "F5": "2 Cu at 1.93 and 2.13 Å (125° apart) and 2 Ba at 2.79 and 2.89 Å", "F6": "1 Cu at 1.89 Å, 1 Zn at 2.61 Å and 2 Ba at 2.64 and 2.73 Å", "F7": "1 Cu at 1.88 Å and 3 Ba (1 at 2.70, 1 at 2.87 and 1 at 3.11 Å)"}, "shortest_distances_of_other_pairs_Å": {"Cu–Zn": 3.31, "Cu–Cu": 3.53, "Ba–Cu": 3.53}, "lowest_mixture_of_other_formulas": [{"formula": "Ba2Cu3F12", "space_group": "P-1", "share_of_atoms": 0.85, "formation_energy_eV_per_atom": -2.672, "structure_is_by_analogy": true}, {"formula": "ZnF2", "space_group": "P4_2/mnm", "share_of_atoms": 0.15, "formation_energy_eV_per_atom": -2.591, "structure_is_from": "the Materials Project"}], "energy_above_that_mixture_meV_per_atom": 19, "lower_form_from_a_second_start": {"space_group": "C2/c", "cell": {"a": 13.595, "b": 5.494, "c": 13.874, "beta": 89.1}, "sites": [["Ba", "8f", 0.2053, 0.4943, 0.1206], ["Cu", "4a", 0, 0, 0], ["Cu", "8f", 0.119, 0.5042, 0.3781], ["Zn", "4e", 0, 0.8511, 0.25], ["F", "8f", 0.0133, 0.4572, 0.6549], ["F", "8f", 0.0349, 0.0246, 0.1314], ["F", "8f", 0.1003, 0.2637, 0.4758], ["F", "8f", 0.1523, 0.2664, 0.287], ["F", "8f", 0.1027, 0.2386, 0.9722], ["F", "8f", 0.1436, 0.2407, 0.781], ["F", "8f", 0.2513, 0.507, 0.417]]}}, "notes_on_the_results": {"notes": ["Through its 12 F, Ba shares faces with 1 Ba and 2 Cu, edges with 3 Ba, 3 Cu and 3 Zn, and corners with 2 Ba and 3 Cu. Through its 6 F, Cu1 shares edges with 2 Ba, and corners with 4 Ba, 4 Cu (Cu–F–Cu 125 to 134°) and 2 Zn. Through its 6 F, Cu2 shares faces with 2 Ba, edges with 2 Ba and 1 Zn, and corners with 1 Ba, 2 Cu (Cu–F–Cu 125 to 134°) and 1 Zn. Through its 8 F, Zn shares edges with 6 Ba and 2 Cu, and corners with 4 Cu.", "Started from a learned potential's guess instead, DFT relaxes the crystal into another form, with space group C2/c and 12.95 Å³ per atom, which is 4 meV per atom lower. That form is antiferromagnetic, with moments of up to 1.12 μB within atomic spheres.", "Neighbours in that form: Ba has 12 F at 2.66 to 3.29 Å [1 more F at 3.47 Å]. Cu1 has 6 F (2 at 1.90, 2 at 1.95 and 2 at 2.01 Å) [CuF₆ octahedron]. Cu2 has 6 F at 1.87 to 1.97 Å [CuF₆ octahedron, angles 84 to 98°]. Zn has 6 F (2 at 1.95, 2 at 2.07 and 2 at 2.15 Å) [ZnF₆ octahedron, uneven bonds, angles 76 to 122°]. F1 has 1 Cu at 1.88 Å, 1 Zn at 2.15 Å (Cu–F–Zn 100°) and 1 Ba at 2.66 Å. F2 has 1 Cu at 1.90 Å and 1 Zn at 1.95 Å (Cu–F–Zn 136°). F3 has 2 Cu at 1.91 and 2.01 Å (134° apart) and 2 Ba at 2.82 and 3.29 Å. F4 has 1 Cu at 1.87 Å and 2 Ba at 2.71 and 2.78 Å. F5 has 2 Cu at 1.93 and 1.95 Å (134° apart) and 2 Ba at 2.87 and 3.16 Å. F6 has 1 Cu at 1.97 Å, 1 Zn at 2.07 Å (Cu–F–Zn 100°) and 2 Ba at 2.78 and 2.80 Å. F7 has 1 Cu at 1.89 Å and 3 Ba (1 at 2.79, 1 at 2.88 and 1 at 2.92 Å). The shortest Cu–Zn distance is 3.08 Å, Cu–Cu 3.58 Å, Ba–Cu 3.58 Å and Ba–Zn 3.83 Å.", "The other values and the later notes are of the crystal, and not of that form.", "Without a U, the gap in r²SCAN of a compound with moments on an open d shell can be several times too narrow."]}, "run_times": {"relaxation_and_ground_state": ["The learned potential PET-MAD, first guess at the structure, which DFT may not use (40 atoms): 21 s on 4 vCPUs (AMD EPYC).", "r²SCAN single point, 79 runs: from 13 s (40 atoms, 40 k-points, light settings) to 3.5 min (80 atoms, 48 k-points, spin-polarised) on 16 vCPUs, summing to 80 min.", "r²SCAN relaxation, 18 runs (spin-polarised): from 30 s (40 atoms, 24 k-points, 5 steps) to 11 min (80 atoms, 48 k-points, 9 steps) on 16 vCPUs, summing to 52 min.", "r²SCAN single point with band energies, 2 runs (80 atoms, 48 k-points, spin-polarised): 2.6 min (bands at 31 k-points) and 7.7 min (bands at 107 k-points) on 16 vCPUs.", "Together these used 38 vCPU-hours."]}}